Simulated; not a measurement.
{"formula": "La3Ga4Ge4", "space_group": "P2/m", "property": "optical response and colour of a metal", "method": {"name": "r²SCAN", "program": "dft", "known_error": "In our tests on 21 metals, its reflectance near 633 nm missed the measured one by 4 percentage points in the median, but by 19 to 28 in copper, TiN and AuAl₂, and in an earlier test by 38 in VN."}, "notes": ["The spectrum is that of independent particles, without local fields or spin–orbit coupling. The free electrons' damping isn't calculated, but taken as 0.1 eV. The transitions between bands are smeared by 0.1 eV, and their lifetimes, which would smooth peaks and dips, are left out.", "A reflectance is a flat surface's at normal incidence, and the colour is that of its mirror reflection in daylight. They and ε are means over polarisations. The film is free-standing and has that mean ε, and the sunlight is AM1.5G. The sphere is far smaller than the wavelength, and a value for a range is a mean over photon energy.", "r²SCAN misplaces the f levels of La, so the transitions from or to them are unreliable.", "The lowest plasmon is taken as the first energy at which ε₁ rises through zero with an ε₂ under 2, or under 5 if that zero is sharp. The strongest peak of energy loss can lie far higher. Over 8 eV ε₁ often grazes zero, so the plasmon can be many eV wide, and another zero could have counted. Its energy hasn't been tested against measurement."], "structure": {"cell": {"a": 4.51, "b": 4.201, "c": 13.787, "beta": 98.53}, "sites": [["La", "1a", 0, 0, 0], ["La", "2n", 0.1412, 0.5, 0.2827], ["Ga", "2m", 0.329, 0, 0.8213], ["Ga", "2n", 0.2686, 0.5, 0.5414], ["Ge", "2m", 0.3569, 0, 0.645], ["Ge", "2n", 0.4751, 0.5, 0.0906]], "relaxed_in": "r²SCAN", "starting_structure": "a calculated one from the Alexandria database"}, "values": {"unscreened_plasma_energy_of_free_electrons_eV": 2.46, "least_unscreened_plasma_energy_over_polarisations_eV": 1.55, "polarisation_of_plasmon_and_onset": "in the direction in which the crystal conducts best", "lowest_plasmon_eV": 13.89, "interband_onset_eV": null, "reflectance_percent": {"450 nm": 51, "550 nm": 50, "633 nm": 49, "650 nm": 49}, "permittivity_at_633_nm": {"ε1": 9.3, "ε2": 21}, "interband_ε2": {"0.5 eV": 28, "0.75 eV": 26, "1 eV": 23, "1.25 eV": 22, "1.5 eV": 22, "2 eV": 21, "3 eV": 20, "5 eV": 8.9}, "colour_CIELAB": {"L*": 76, "a*": 0, "b*": -1, "C*": 1}, "sunlight_absorbed_by_an_opaque_piece_percent": 49, "daylight_through_a_10_nm_film_percent": 20, "width_of_hyperbolic_range_eV": 0.0, "absorption_of_a_small_sphere_in_water_um2_per_um3": {"400 to 700 nm": 11, "700 to 1350 nm": 4.5}, "mean_interband_ε2_from_800_to_2500_nm": 24}, "ground_state": {"method": "r²SCAN", "program": "dft", "energy_above_hull_meV_per_atom": 11, "magnetic_order": "none"}, "notes_on_the_results": {"notes": ["The free electrons' plasma energy is 2.46 eV (2.8 along b, 2.8 at 6° from a and 1.6 nearly perpendicular to the ab plane). The plasmon is given for light polarised in the direction in which the crystal conducts best. That polarisation's ε₁ first rises through zero at 0.49 eV, but with an ε₂ of 33 that is too damped to count as a plasmon. The lowest zero that is sharp, or has little loss, is the plasmon at 13.89 eV.", "For light polarised in the direction in which the crystal conducts best, the ε₂ of the transitions between bands is already over 1 at 0.3 eV, the lowest energy that is looked at, so no onset is given. A clear window, in which it stays under 1 just above the plasmon, is looked for only where the plasmon lies under 5 eV.", "At 633 nm, by axis, ε is 7.2 + 15i perpendicular to the bc plane, 7.6 + 24i along b and 13 + 24i along c. Depending on the polarisation, the reflectance runs from 43 to 53%, a contrast of 10 points.", "The absorption of a small sphere of it in water has no strong, clear peak between 0.5 and 5 eV, but rises to 59 μm² per μm³ by 5 eV. The sphere's plasmon needs ε₁ near −3.5 and a small ε₂.", "From 2.86 eV to 3.64 eV, ε₁ is negative for one polarisation and positive for another, and that is the widest of several such stretches. But to count as hyperbolic it has to be larger in size than ε₂ in both, and no such range is 0.05 eV wide. Within that stretch it comes nearest at 3.12 eV, where ε is −4.3 + 19i perpendicular to the ab plane and 5.2 + 18i along a."]}, "run_times": {"this_property": ["r²SCAN single point with independent-particle optics (11 atoms, 270 k-points, 135-point k-mesh for the optics, 180 bands, k·p interpolation between the k-points): 72 s on 16 vCPUs (AMD EPYC)."]}}